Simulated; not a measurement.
{"formula": "LaNiAgSn2", "space_group": "P4/nmm", "property": "Mössbauer parameters", "of": {"nucleus": "119Sn"}, "method": {"name": "r²SCAN", "program": "dft", "known_error": "In our tests its isomer shifts missed 27 measured ones by 0.12 mm/s on average, and its splittings were typically a quarter off, and too large for tin(II)."}, "notes": ["The parameters are for atoms at rest. Velocities are for the γ ray of 23.87 keV. The splitting has the sign of eQVzz, for the excited level's tabulated quadrupole moment Q of −132 mb (Stone, IAEA, INDC(NDS)-0833, 2021). A site's number counts its element's sites in the structure's order.", "The isomer shift is against CaSnO₃ or SnO₂, from the density at the nucleus by a straight line that is fitted to the measured shifts of 27 sites. How well it ranks similar crystals hasn't been tested.", "Spin–orbit coupling is left out, which can move the gradients at and beside Sn. In our tests it moved some heavy elements' by next to nothing, and Bi's in Bi₂Se₃ by over half."], "values": {"sites": {"Sn1": {"isomer_shift_mm_per_s": 1.72, "quadrupole_splitting_mm_per_s": 0.97, "Vzz_1e21_V_per_m2": -11.7, "asymmetry": 0, "Vzz_axis": "along c"}, "Sn2": {"isomer_shift_mm_per_s": 1.82, "quadrupole_splitting_mm_per_s": -0.06, "Vzz_1e21_V_per_m2": 0.7, "asymmetry": 0, "Vzz_axis": "along c (towards a neighbouring Ni)"}}, "mean_isomer_shift_mm_per_s": 1.77}, "structure": {"origin_choice": 2, "cell": {"a": 4.541, "c": 10.727}, "sites": [["La", "2c", 0.25, 0.25, 0.2585], ["Ni", "2c", 0.25, 0.25, 0.6124], ["Ag", "2a", 0.75, 0.25, 0], ["Sn", "2b", 0.75, 0.25, 0.5], ["Sn", "2c", 0.25, 0.25, 0.8451]], "relaxed_in": "r²SCAN", "starting_structure": "a calculated one from the Open Quantum Materials Database"}, "ground_state": {"method": "r²SCAN", "program": "dft", "energy_above_hull_meV_per_atom": 0, "magnetic_order": "none"}, "notes_on_the_results": {"notes": ["At Sn2, a coarser mesh of k-points changes the quadrupole splitting by 0.01 mm/s.", "By Löwdin's projections, Sn1's valence shell holds 1.40 s and 2.92 p electrons, of which the p orbital along the axis of Vzz holds 1.10 electrons, and the two across it 0.91 each on average; Sn2's valence shell holds 1.46 s and 3.22 p electrons, of which the p orbital along the axis of Vzz holds 1.05 electrons, and the two across it 1.09 each on average. These counts move charge from anions to cations, so they compare only between sites with like neighbours, and to about 0.03 electron. In our tests an imbalance of under 0.2 electron followed the gradient poorly. In a few test crystals an s electron was worth about +3.6 mm/s of shift, and a p electron −0.4."]}, "run_times": {"this_property": ["r²SCAN single point with electric field gradients (10 atoms, 1,800 k-points): 19 s on 16 vCPUs (AMD EPYC).", "r²SCAN single point with electric field gradients (10 atoms, 784 k-points): 41 s on 4 vCPUs (AMD EPYC).", "r²SCAN single point (10 atoms, 384 k-points): 33 s on 4 vCPUs (AMD EPYC).", "Together these used 10 vCPU-minutes."]}}